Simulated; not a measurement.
{"formula": "Sc3Te", "space_group": "P2_1/m", "property": "Bader charges", "method": {"name": "r²SCAN, with Bader's analysis of the density", "program": "our DFT code", "known_error": "In our tests on over 100 crystals, our DFT code's and VASP's mean charges of an element differed by 0.01 e in the median, and by about 0.3 e at most, in perchlorates, where our DFT code's match a calculation with all the electrons."}, "notes": ["Sites are numbered by element in the order of the structure's list, and are given only where an element's atoms differ by 0.05 e or more.", "A Bader charge is not an oxidation state: in a salt it's usually smaller, and in an alloy it also counts how the atoms share the space.", "Our own script averages the atoms' charges, and gives any maximum of the density on a bond between two like atoms of a non-metal or metalloid to those atoms.", "Electrons between the atoms, as in an electride, count as an atom's unless the density has a maximum there.", "The values leave out spin–orbit coupling."], "caution": "The crystal's structure or ground state is in some doubt; see the notes after the results.", "structure": {"cell": {"a": 6.69, "b": 3.82, "c": 7.686, "beta": 97.14}, "sites": [["Sc", "2e", 0.0936, 0.25, 0.3696], ["Sc", "2e", 0.1653, 0.25, 0.9129], ["Sc", "2e", 0.6233, 0.25, 0.3848], ["Te", "2e", 0.6651, 0.25, 0.8081]], "relaxed_in": "r²SCAN", "starting_structure": "a calculated one from the Alexandria database"}, "values": {"mean_charges_e": {"Sc": 0.56, "Te": -1.68}, "charges_of_unlike_sites_e": {"Sc1": 0.12, "Sc2": 1.0, "Sc3": 0.56}, "mean_basin_volumes_Å3": {"Sc": 20.0, "Te": 37.5}}, "ground_state": {"method": "r²SCAN", "program": "our DFT code", "energy_above_hull_meV_per_atom": 99, "magnetic_order": "antiferromagnetic"}, "notes_on_the_results": {"notes": ["The remaining notes are on the crystal's structure and ground state.", "Another structure of this formula, one from Alexandria in space group Cmcm, lies 79 meV per atom below the crystal.", "DFT often gives a metal weak moments that the real one lacks, so this one's may not be real."]}, "run_times": {"this_property": ["Our DFT code, r²SCAN single point with Bader charges (16 atoms, 224 k-points, spin-polarised): 80 s on 16 vCPUs (AMD EPYC)."]}}